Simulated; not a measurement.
{"formula": "KNa2Tl3F6", "space_group": "C2/m", "property": "relaxed structure and formation energy", "method": {"name": "r²SCAN", "program": "our DFT code", "known_error": "On oxides and halides in our tests, it missed measured formation enthalpies by 0.07 eV per atom and volumes by 1% on average. Its competing phases and elements may have used any of our builds. Put on one zero, their energies agreed within 0.13 meV per atom in nine of ten, but about one magnetic run in fifty ended in another state."}, "notes": ["A learned potential took the relaxation's first steps, and DFT finished it. No distortion of lower symmetry was looked for, except any that an order of spins or orbitals brings, so the crystal may be unstable against one.", "The values with spin–orbit coupling rest on a further run, with no atom moved. All the others leave it out. In our tests on six compounds, our DFT code and VASP differed by 0.01 eV per atom on average in the coupling's effect on the formation energy.", "The hull is built from a list of measured and predicted phases of these elements, in the same method. Most of those were relaxed by a learned potential and then loosely by DFT, which in a few left the potential's cell as it was.", "Without spin–orbit coupling, which lowers free atoms of Tl, Pb, Bi and Po, the cohesive energy is too high.", "A label such as Tl1 counts that element's sites, in the structure's order.", "The formation energy is relative to bcc K, bcc Na, hcp Tl and F₂ molecules.", "Our list of phases has no other structure of this formula, so none was compared.", "Without spin–orbit coupling, the gap in r²SCAN of a halide of Tl or Pb is typically about 10% too narrow.", "With spin–orbit coupling a gap in r²SCAN is usually too narrow, so it needn't be nearer the real one than the gap without."], "values": {"formation_energy_eV_per_atom": -2.358, "energy_above_hull_meV_per_atom": 55, "cohesive_energy_eV_per_atom": 3.57, "band_gap_eV": 3.15, "gap_is_direct": false, "least_direct_gap_eV": 3.28, "density_g_per_cm3": 6.3, "volume_Å3_per_atom": 17.84, "magnetic_order": "none", "formation_energy_with_spin_orbit_eV_per_atom": -2.316, "band_gap_with_spin_orbit_eV": 2.98, "least_direct_gap_with_spin_orbit_eV": 3.1, "dimensions_of_bonding": 3, "is_polar": false, "nearest_neighbours_Å": {"Na–F": 2.25, "Tl–F": 2.43, "K–F": 2.59}, "neighbours": {"K": "6 F (4 at 2.59 and 2 at 2.83 Å) [KF₆ octahedron, angles 76 to 104°]", "Na": "6 F at 2.25 to 2.44 Å [NaF₆ octahedron, angles 83 to 98°]", "Tl1": "6 F (4 at 2.69 and 2 at 2.93 Å) [TlF₆ octahedron, angles 75 to 105°]", "Tl2": "3 F (1 at 2.43 and 2 at 2.63 Å) [TlF₃ trigonal pyramid; 2 more F at 2.99 Å]", "F1": "2 Na at 2.39 Å, 1 Tl at 2.43 Å and 1 K at 2.83 Å", "F2": "3 Na (1 at 2.31 and 2 at 2.44 Å) and 3 Tl (2 at 2.63 and 1 at 2.93 Å)", "F3": "1 Na at 2.25 Å, 2 K at 2.59 Å and 2 Tl at 2.69 Å"}, "shortest_distances_of_other_pairs_Å": {"Na–Na": 3.51, "Na–Tl": 3.55, "K–K": 3.59, "Tl–Tl": 3.59, "K–Na": 3.72, "K–Tl": 3.75}, "lowest_mixture_of_other_formulas": [{"formula": "TlF", "space_group": "Pbcm", "share_of_atoms": 0.5, "formation_energy_eV_per_atom": -1.882, "structure_is_from": "the Materials Project"}, {"formula": "NaF", "space_group": "Fm-3m", "share_of_atoms": 0.333, "formation_energy_eV_per_atom": -2.951, "structure_is_from": "the Materials Project"}, {"formula": "KF", "space_group": "Fm-3m", "share_of_atoms": 0.167, "formation_energy_eV_per_atom": -2.929, "structure_is_from": "the Materials Project"}], "energy_above_that_mixture_meV_per_atom": 55}, "structure": {"cell": {"a": 16.516, "b": 3.59, "c": 7.502, "beta": 105.69}, "sites": [["K", "2a", 0, 0, 0], ["Na", "4i", 0.3285, 0, 0.6602], ["Tl", "2c", 0, 0, 0.5], ["Tl", "4i", 0.3293, 0, 0.1879], ["F", "4i", 0.1773, 0, 0.1342], ["F", "4i", 0.1831, 0, 0.5653], ["F", "4i", 0.4698, 0, 0.7407]], "relaxed_in": "r²SCAN", "before_relaxation": {"source": "a calculated one from the Alexandria database", "space_group": "C2/m", "cell": {"a": 16.762, "b": 3.682, "c": 7.658, "beta": 105.71}, "sites": [["K", "2a", 0, 0, 0], ["Na", "4i", 0.3301, 0, 0.662], ["Tl", "2c", 0, 0, 0.5], ["Tl", "4i", 0.3274, 0, 0.1878], ["F", "4i", 0.174, 0, 0.1303], ["F", "4i", 0.1827, 0, 0.5663], ["F", "4i", 0.4735, 0, 0.7412]]}}, "notes_on_the_results": {"notes": ["Through its 6 F, Na shares edges with 4 Na and 5 Tl, and corners with 3 Tl. Through its 6 F, Tl1 shares edges with 4 Na and 2 Tl, and corners with 2 Na and 4 Tl (Tl–F–Tl 81°). Through its 3 F, Tl2 shares edges with 3 Na, and corners with 2 Na and 4 Tl (Tl–F–Tl 81 to 86°). That count leaves out K.", "No moments survive from a start with parallel spins.", "The band gap is indirect, from a point near k = (1, 0.35, 0) to the zone-boundary point k = (0.5, 0.5, 0). The least direct gap lies at a point near k = (0.72, 0.48, −0.24). Here k is in the reciprocal axes of the conventional cell."]}, "run_times": {"relaxation_and_ground_state": ["The learned potential PET-MAD, first guess at the structure, which DFT may not use (12 atoms): 9 s on 4 vCPUs (AMD EPYC).", "Our DFT code, r²SCAN single point, 3 runs (12 atoms): from 11 s (36 k-points) to 26 s (192 k-points) on 4 vCPUs (Intel Xeon), summing to 58 s.", "Our DFT code, r²SCAN relaxation (12 atoms, 60 k-points, 6 steps): 9 s on 16 vCPUs (Intel Xeon).", "Our DFT code, r²SCAN single point with band energies (12 atoms, 60 k-points, bands at 105 k-points): 11 s on 16 vCPUs (Intel Xeon).", "Our DFT code, r²SCAN single point with band energies (12 atoms, 60 k-points, bands at 24 k-points): 11 s on 4 vCPUs (Intel Xeon).", "Our DFT code, r²SCAN+SOC single point with band energies, 2 runs (12 atoms, 36 k-points): 9 s (bands at 12 k-points) and 9 s (with a search for the band edges over many further k-points) on 16 vCPUs (Intel Xeon).", "Together these used 15 vCPU-minutes."]}}